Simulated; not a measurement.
{"formula": "CsYCdSe3", "space_group": "Cmcm", "property": "effective masses", "method": {"name": "r²SCAN+rVV10 without spin–orbit coupling or phonons, as the bare bands' conductivity masses, averaged over each edge's carriers at 300 K", "program": "The DFT code and BoltzTraP2 26.3.1", "known_error": "In our tests against HSE06 with spin–orbit coupling, r²SCAN's mean masses were 8% off for the electrons of 12 semiconductors and 13% off for the holes of nine, which were mostly too light."}, "notes": ["A carrier's mass is the harmonic mean over directions.", "The distance to the next band is the least at one k-point, among the states within 0.1 eV of the edge.", "Coordinates of k are in the reciprocal axes of the conventional cell.", "The remaining notes are on the crystal's structure and ground state.", "The gap in r²SCAN+rVV10 is typically 20 to 30% too narrow, by our tests."], "caution": "Some of these results are doubtful; see the notes after them.", "values": {"electron_mass_mₑ": 0.6, "electron_masses_by_direction_mₑ": {"along a": 0.3, "along c": 1.2, "along b": 1.2}, "electron_density_of_states_mass_mₑ": 0.92, "effective_density_of_conduction_states_at_300_K_per_cm3": 2.2e+19, "conduction_bottom_at": "zone-boundary point k = (0, 1, 0)", "distance_to_the_next_conduction_band_eV": 0.11, "hole_mass_mₑ": 0.81, "hole_masses_by_direction_mₑ": {"along a": 0.36, "along c": 1.6, "along b": 3.6}, "hole_density_of_states_mass_mₑ": 1.2, "effective_density_of_valence_states_at_300_K_per_cm3": 3.2e+19, "valence_top_at": "Γ", "distance_to_the_next_valence_band_eV": 0.02}, "structure": {"cell": {"a": 4.247, "b": 15.82, "c": 11.094}, "sites": [["Cs", "4c", 0, 0.2571, 0.25], ["Y", "4a", 0, 0, 0], ["Cd", "4c", 0, 0.5431, 0.25], ["Se", "4c", 0, 0.9407, 0.25], ["Se", "8f", 0, 0.379, 0.5444]], "relaxed_in": "r²SCAN+rVV10", "starting_structure": "a measured one from the Crystallography Open Database"}, "ground_state": {"method": "r²SCAN+rVV10", "program": "dft", "energy_above_hull_meV_per_atom": 0, "magnetic_order": "none"}, "notes_on_the_results": {"notes": ["HSE06 puts the conduction bottom at Γ, so the electrons' masses may differ from these."]}, "run_times": {"this_property": ["r²SCAN+rVV10 single point with band energies, 6 runs (12 atoms, 24 k-points): from 8 s (bands at 34 k-points) to 30 s (bands at 320 k-points) on 16 vCPUs, summing to 1.9 min.", "BoltzTraP2, band interpolation and Boltzmann transport (12 atoms, 7 bands, 694 irreducible k-points): 12 s on 4 vCPUs (Intel Xeon).", "Together these used 32 vCPU-minutes."]}}